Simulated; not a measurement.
{"formula": "Li3InSb2", "space_group": "Ibam", "property": "relaxed structure and formation energy", "method": {"name": "r²SCAN", "program": "dft", "known_error": "On compounds other than oxides and halides in our tests, it missed measured formation enthalpies by 0.06 eV per atom and volumes by 1.6% on average. Its competing phases and elements may have used any of our builds. Put on one zero, their energies agreed within 0.13 meV per atom in nine of ten, but about one magnetic run in fifty ended in another state."}, "notes": ["A learned potential took the relaxation's first steps, and DFT finished it. No distortion of lower symmetry was looked for, except any that an order of spins or orbitals brings, so the crystal may be unstable against one.", "The values with spin–orbit coupling rest on a further run, with no atom moved. All the others leave it out.", "The hull is built from a list of measured and predicted phases of these elements, in the same method. Most of those were relaxed by a learned potential and then loosely by DFT, which in a few left the potential's cell as it was.", "A label such as Li1 counts that element's sites, in the structure's order.", "The formation energy is relative to bcc Li, tetragonal In and rhombohedral Sb.", "Our list of phases has no other structure of this formula, so none was compared."], "caution": "Some of these results are doubtful; see the notes after them.", "values": {"formation_energy_eV_per_atom": -0.523, "energy_above_hull_meV_per_atom": 55, "cohesive_energy_eV_per_atom": 2.56, "band_gap_eV": 0.0, "states_at_fermi_level_per_eV_per_atom": 0.03, "unenhanced_sommerfeld_coefficient_mJ_per_K2_per_mol_of_atoms": 0.06, "density_g_per_cm3": 4.33, "volume_Å3_per_atom": 24.25, "magnetic_order": "none", "formation_energy_with_spin_orbit_eV_per_atom": -0.524, "band_gap_with_spin_orbit_eV": 0.0, "states_at_fermi_level_with_spin_orbit_per_eV_per_atom": 0.04, "dimensions_of_bonding": 3, "is_polar": false, "nearest_neighbours_Å": {"Li–Sb": 2.83, "Li–In": 2.89}, "neighbours": {"Li1": "4 Sb at 2.86 Å, 2 In at 2.89 Å and 6 Li (4 at 3.44 and 2 at 3.51 Å)", "Li2": "3 Sb (1 at 2.83, 1 at 2.99 and 1 at 3.01 Å), 2 In at 3.43 Å and 4 Li (2 at 3.44 and 2 at 3.52 Å) [2 more Sb at 3.60 Å]", "In": "6 Li (2 at 2.89 and 4 at 3.43 Å), 4 Sb at 2.89 Å and 2 In at 3.51 Å [distorted cuboctahedron]", "Sb": "5 Li at 2.83 to 3.01 Å and 2 In at 2.89 Å [2 more Li at 3.60 Å]"}, "lowest_mixture_of_other_formulas": [{"formula": "Li3Sb", "space_group": "P6_3/mmc", "share_of_atoms": 0.667, "formation_energy_eV_per_atom": -0.742, "structure_is_from": "the Materials Project"}, {"formula": "InSb", "space_group": "F-43m", "share_of_atoms": 0.333, "formation_energy_eV_per_atom": -0.249, "structure_is_from": "the Materials Project"}], "energy_above_that_mixture_meV_per_atom": 55}, "structure": {"cell": {"a": 5.777, "b": 14.341, "c": 7.023}, "sites": [["Li", "4a", 0, 0, 0.25], ["Li", "8j", 0.2481, 0.3204, 0], ["In", "4b", 0.5, 0, 0.25], ["Sb", "8j", 0.2458, 0.1229, 0]], "relaxed_in": "r²SCAN", "before_relaxation": {"source": "a calculated one from the Open Quantum Materials Database", "space_group": "Ibam", "cell": {"a": 5.806, "b": 14.237, "c": 6.802}, "sites": [["Li", "4a", 0, 0, 0.25], ["Li", "8j", 0.2444, 0.325, 0], ["In", "4b", 0.5, 0, 0.25], ["Sb", "8j", 0.2371, 0.1277, 0]]}}, "notes_on_the_results": {"notes": ["The states at the Fermi level are averaged over about 0.1 eV. Its bands overlap so little that this average may be what gives it most of them, so they and the Sommerfeld coefficient are only rough.", "No moments survive from a start with parallel spins.", "It has no gap, as the valence and conduction bands overlap, by at least 0.12 eV.", "With spin–orbit coupling it has no gap, as the valence and conduction bands overlap by at least 0.29 eV. Without it there is none, as they overlap by at least 0.12 eV. The two overlaps come from different k-points, so a change in them needn't all be the coupling's.", "Its bands, in r²SCAN, touch or overlap only slightly, and that functional can close a real gap."]}, "run_times": {"relaxation_and_ground_state": ["The learned potential PET-MAD, first guess at the structure, which DFT may not use (12 atoms): 14 s on 4 vCPUs (Intel Xeon).", "r²SCAN single point, 3 runs (12 atoms): from 12 s (120 k-points, light settings) to 19 s (120 k-points, spin-polarised, light settings) on 4 vCPUs (Intel Xeon), summing to 46 s.", "r²SCAN single point (12 atoms, 320 k-points): 5 s on 16 vCPUs (AMD EPYC).", "r²SCAN relaxation (12 atoms, 128 k-points, 6 steps): 5 s on 16 vCPUs (AMD EPYC).", "r²SCAN single point with band energies, 2 runs (12 atoms, 147 k-points): 8 s (bands at 132 k-points) and 10 s (bands at 438 k-points) on 16 vCPUs (AMD EPYC).", "r²SCAN single point with band energies (12 atoms, 147 k-points, bands at 8 k-points): 14 s on 4 vCPUs (Intel Xeon).", "r²SCAN single point with density of states (12 atoms, 75 k-points, 600-point k-mesh for the density of states): 6 s on 16 vCPUs (AMD EPYC).", "r²SCAN+SOC single point with density of states (12 atoms, 75 k-points, 600-point k-mesh for the density of states): 2.0 min on 16 vCPUs (Intel Xeon).", "r²SCAN+SOC single point with band energies (12 atoms, 75 k-points, bands at 11 k-points): 19 s on 16 vCPUs (Intel Xeon).", "Together these used 51 vCPU-minutes."]}}